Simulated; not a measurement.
{"formula": "Ni2(SeO3)F2", "space_group": "Pnma", "property": "effective masses", "method": {"name": "r²SCAN+U without spin–orbit coupling or phonons, as the bare bands' conductivity masses, averaged over each edge's carriers at 300 K", "program": "The DFT code and BoltzTraP2 26.3.1"}, "notes": ["A carrier's mass is the harmonic mean over directions.", "The distance to the next band is the least at one k-point, among the states within 0.1 eV of the edge.", "The moments are held in their order, which a real crystal may have lost at 300 K. Another order, even of nearly the same energy, can halve or double a heavy mass.", "These masses can depend strongly on the U, and with the same U two codes differed by a quarter in one of our tests. Real carriers in such a crystal may hop as small polarons, which are left out.", "Coordinates of k are in the reciprocal axes of the conventional cell.", "The remaining notes are on the crystal's structure and ground state.", "In our tests on oxides of divalent Mn or Ni, the gap in r²SCAN with a U was mostly too narrow, by up to 1.8 eV.", "r²SCAN+U can choose the wrong magnetic order, or give one to a crystal that really has none."], "caution": "Some of these results are doubtful; see the notes after them.", "structure": {"cell": {"a": 7.166, "b": 9.926, "c": 5.24}, "sites": [["Ni", "8d", 0.0891, 0.0626, 0.2484], ["Se", "4c", 0.3158, 0.25, 0.6501], ["O", "4c", 0.1651, 0.25, 0.3906], ["O", "8d", 0.0371, 0.6203, 0.0781], ["F", "8d", 0.1607, 0.5462, 0.5702]], "relaxed_in": "r²SCAN+U (U = 2.4 eV on Ni)", "starting_structure": "a guess, made by putting other elements into another crystal's structure, and relaxing or resizing it with learned potentials"}, "values": {"electron_mass_mₑ": 1.9, "electron_masses_by_direction_mₑ": {"along b": 1.7, "along a": 1.8, "along c": 2.3}, "electron_density_of_states_mass_mₑ": 1.8, "effective_density_of_conduction_states_at_300_K_per_cm3": 5.9e+19, "conduction_bottom_at": "Γ", "distance_to_the_next_conduction_band_of_its_spin_eV": 0.16, "hole_mass_mₑ": 5.8, "hole_masses_by_direction_mₑ": {"along a": 3.1, "along b": 8.6, "along c": 12}, "hole_density_of_states_mass_mₑ": 10, "effective_density_of_valence_states_at_300_K_per_cm3": 8.1e+20, "valence_top_at": "near k = (0, 0, 0.39)", "distance_to_the_next_valence_band_of_its_spin_eV": 0.0}, "ground_state": {"method": "r²SCAN+U", "program": "dft", "energy_above_hull_meV_per_atom": 0, "magnetic_order": "antiferromagnetic"}, "notes_on_the_results": {"on_the_method": {"known_error": "We have no test on magnets or on bands as narrow as its holes', whose masses depend strongly on the functional and the U, and whose real carriers often hop as small polarons."}}, "run_times": {"this_property": ["r²SCAN+U single point with band energies, 8 runs (32 atoms, 108 k-points, spin-polarised): from 32 s (bands at 1 k-point) to 3.4 min (bands at 160 k-points) on 16 vCPUs (AMD EPYC), summing to 20 min.", "BoltzTraP2, band interpolation and Boltzmann transport (32 atoms, 28 bands, 437 irreducible k-points): 10 s on 4 vCPUs (Intel Xeon).", "Together these used 5.4 vCPU-hours."]}}